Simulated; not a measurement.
{"film": "amorphous In–Ga–Zn oxide (In:Ga:Zn = 2:1:3)", "defect": "one added H", "method": "Plane-wave PAW DFT in VASP 6.6.1, with the potentials In_d, Ga_d_GW, Zn, O and H, at 450 eV, in a periodic amorphous cell of about 72 metal atoms, made self-consistent at the one k-point (¼, ¼, ¼). Each run begins with a rough one in PBEsol, which in a charged cell gives a BRMIX warning, as it starts from neutral atoms. Every run is a single point at a structure that r²SCAN relaxed in our DFT code, in a cell that a learned potential had quenched. A defect's structure is a minimum from a search about one site. It needn't be the lowest there, nor its charge the stable one. The cell has one defect for about 100 O, and a uniform background cancels any charge. Its O are matched to the perfect film's by the least movement, which also names any vacant site, and a distance from the defect is from the nearest of that site and its H. r²SCAN and LAK are meta-GGAs, and HSE06 is a screened hybrid. A quadrupole coupling, as NMR sees it, is C_Q = eQV_zz/h, where V_zz is the largest principal value in size of the electric field gradient at the nucleus, with the atoms at rest and no spin. η is that tensor's asymmetry, from 0 to 1, and near 1 the sign of C_Q means little. Q is 2.85783 for ²H, −25.58 for ¹⁷O, 772 for ¹¹⁵In, 107 for ⁷¹Ga and 122 for ⁶⁷Zn, in mb (Pyykkö, Mol. Phys. 116, 1328, 2018), the last good to 8%. The cores are frozen, so their polarisation is left out. The atoms described are any H, any hydroxyl's O, the nearest metal to any H on metal and, where electrons are trapped, the nearby metal or pair of metals whose spheres gain most s electrons in r²SCAN. Beside an H, those must also match the metals that hold the electrons in our DFT code. If that leaves no O or no metal, the most changed one is added, which is that within 4 Å whose 1s level the defect moves most, up or down. In, Ga and Zn count as bonded to O within 2.65, 2.35 and 2.5 Å, and to H within 2.45, 2.2 and 2.25, and H to O within 1.3.", "film's_making": "The film is modelled by 7 cubic, periodic and stoichiometric cells of 162 atoms, with no surface and no hydrogen of their own. A learned potential cooled each from a melt, at 10 K/ps from 1,900 to 700 K, at no pressure. 3 more of this film's cells were dropped for beginning to crystallise. r²SCAN relaxed the cells to zero pressure, though a cube keeps a shear stress of about 1 GPa, and aged them: it put a vacancy (neutral, and +2) or a proton at each O, or a hydride beside each metal atom, relaxed, undid that and relaxed again, and kept any form that was over 0.04 eV lower with no O–O or metal–metal bond. A wider search can still find lower ones. A sputtered or ALD film isn't made so, and its structure may differ.", "known_errors": "Against PySCF's r²SCAN with all electrons in 11 small molecules, the gradients at In, Ga and Zn were on average 10 to 12% too small with the usual potentials, and 2 to 4% with semicore ones, which free the next s and p shells. With either they were about 4% too small at O, and 3% too large at H. In four cells of amorphous InGaZnO₄, semicore potentials raised In's by 10%, Ga's by 9% and Zn's by 4%. No value here is corrected for that. In five defects' cells with the usual potentials, a cutoff of 600 eV or four k-points moved an element's in r²SCAN by under 1% on average. No larger cell was tried, and no second code has repeated a film.", "lab_check": "Against seven measured couplings of Zn, Ga and O in crystalline oxides and hydroxides, r²SCAN's median miss was 20%, which misses our bar of 15%, LAK's 20% and HSE06's 18%. r²SCAN's were 20 to 26% too small at three Ga, 43% at the one Zn, and up to 17% too large at three O. With semicore potentials, which we tried afterwards, its median miss was 18%. We found none at In or H, or in a film.", "series": "Quadrupole couplings: added H atoms in amorphous In–Ga–Zn oxide (In:Ga:Zn = 2:1:3)", "cell": {"name": "cell 4, site 117, from a search of the whole cell", "atoms_with_no_defect": "In24 Ga12 Zn36 O90", "side_Å": 12.63, "film's_density_g/cm³": 6.06}, "charge": "−1", "hydrogen_is": "a hydroxyl", "atoms_within_4_Å_of_the_defect_or_described_below,_by_their_numbers_in_this_cell,_xyz_in_Å": "H 162: 0.00 0.00 0.00; O 90: -0.04 -0.70 -0.68; O 130: -0.82 0.72 1.44; Zn 39: -1.93 -1.32 -0.07; Zn 65: -0.19 0.27 -2.34; Zn 40: 0.33 -0.80 2.39; Zn 48: 0.98 -2.35 0.22; O 88: -0.63 2.06 -1.59; O 134: 2.29 1.15 -0.89; O 96: -0.64 -2.45 1.20; In 20: -1.98 2.00 0.02; O 104: 1.75 0.72 2.17; Ga 25: 2.92 0.54 0.70; Zn 71: 0.99 2.77 -0.89; O 117: -2.93 0.18 -1.00; O 97: 2.80 -1.31 0.42; In 10: 0.35 2.33 2.44; O 141: 1.54 -2.89 -1.51; O 118: -1.49 -1.06 -3.21; O 77: -3.24 -1.13 1.44; In 21: -2.45 0.36 2.81; O 158: -1.06 3.51 1.34; In 23: 3.13 -1.53 -1.82; In 16: 2.37 4.42 0.47", "about_this_form": ["Unlike most, this form came from a search of the whole cell, and its H lies within 3.5 Å of the site.", "Its H is bonded as at charge +1, and metals nearby trap the two further electrons. Except in Ga-rich films with no In, such forms nearly always lie over their site's form at +1 in HSE06, even with the Fermi level at the conduction edge.", "The film doesn't go back once this defect is undone, so its changes include a lasting rearrangement."], "nuclei": [{"nucleus": "²H of atom 162", "is": "a hydroxyl's H", "neighbours_(and_how_many_O_each_metal_has)": "nearest O at 0.976 and 1.81 Å; its O has Zn at 1.93 Å (4 O), Zn at 2.08 Å (5 O), Zn at 2.14 Å (5 O)", "C_Q_MHz": {"r²SCAN": 0.256, "LAK": 0.254, "HSE06": 0.258}, "η": {"r²SCAN": 0.06, "LAK": 0.07, "HSE06": 0.06}}, {"nucleus": "¹⁷O of atom 90", "is": "a hydroxyl's O", "neighbours_(and_how_many_O_each_metal_has)": "Zn at 1.93 Å (4 O), Zn at 2.08 Å (5 O), Zn at 2.14 Å (5 O); H at 0.976 Å", "from_the_defect_Å": 0.98, "in_the_perfect_film": "Ga at 1.88 Å (4 O), Zn at 1.96 Å (4 O), In at 2.17 Å (5 O), Zn at 2.23 Å (4 O)", "moved_from_there_Å": 2.87, "in_the_perfect_film_in_r²SCAN": {"C_Q_MHz": 2.71, "η": 0.18}, "C_Q_MHz": {"r²SCAN": -5.08, "LAK": -5.49, "HSE06": -5.12}, "η": {"r²SCAN": 0.38, "LAK": 0.32, "HSE06": 0.39}}, {"nucleus": "¹¹⁵In of atom 16", "is": "a metal with a share of the trapped electrons", "neighbours": "O at 2.09, 2.12, 2.27 and 2.54 Å; nearest metal Zn at 2.54 Å", "from_the_defect_Å": 5.04, "in_the_perfect_film": "O at 2.06, 2.07, 2.10, 2.23 and 2.24 Å; nearest metal Ga at 3.01 Å", "moved_from_there_Å": 0.25, "s_electrons_gained_in_r²SCAN": 0.17, "in_the_perfect_film_in_r²SCAN": {"C_Q_MHz": -272, "η": 0.26}, "C_Q_MHz": {"r²SCAN": -470, "LAK": -479, "HSE06": -498}, "η": {"r²SCAN": 0.25, "LAK": 0.25, "HSE06": 0.24}}, {"nucleus": "⁶⁷Zn of atom 71", "is": "a metal with a share of the trapped electrons", "neighbours": "O at 1.91, 2.01 and 2.07 Å; nearest metal In at 2.54 Å", "from_the_defect_Å": 3.07, "in_the_perfect_film": "O at 1.88, 1.96, 1.97 and 2.03 Å; nearest metal Zn at 2.61 Å", "moved_from_there_Å": 0.82, "s_electrons_gained_in_r²SCAN": 0.07, "in_the_perfect_film_in_r²SCAN": {"C_Q_MHz": -23.2, "η": 0.12}, "C_Q_MHz": {"r²SCAN": -21.4, "LAK": -22.1, "HSE06": -22.3}, "η": {"r²SCAN": 0.18, "LAK": 0.19, "HSE06": 0.2}}], "other_atoms_within_4_Å": {"columns": "the atom (and its neighbours), its distance from the defect in Å, C_Q in MHz in the perfect film in r²SCAN, the same here in r²SCAN, LAK and HSE06, and η here in r²SCAN", "rows": ["O 130 (In3Zn) 1.81 -1.97 -1.83 -1.79 -1.84 0.93", "Zn 39 (5 O, was 4 O) 2.34 -21.2 12.8 12.9 12.6 0.14", "Zn 65 (4 O) 2.37 -20.5 25.1 25.6 25.4 0.65", "Zn 40 (5 O) 2.54 27.2 26.0 26.6 26.2 0.35", "Zn 48 (5 O, was 4 O) 2.56 20.0 -25.3 -25.6 -26.3 0.67", "O 88 (InZn3) 2.68 -2.11 -1.26 -1.23 -1.33 0.75", "O 134 (GaZn2, was In2Zn) 2.71 3.03 -3.02 -2.86 -3.22 0.50", "O 96 (InZn4) 2.81 1.11 3.12 3.00 3.20 0.31", "In 20 (6 O) 2.81 -102 -142 -141 -149 0.92", "O 104 (InGaZn2) 2.88 -2.78 3.18 3.05 3.32 0.64", "Ga 25 (4 O) 3.06 17.8 13.7 13.7 14.4 0.70", "O 117 (In2Zn2) 3.10 -2.52 1.53 1.47 1.64 0.77", "O 97 (In2GaZn) 3.12 2.06 2.60 2.45 2.74 0.23", "In 10 (5 O, was 6 O) 3.39 160 231 229 244 0.57", "O 141 (InGaZn) 3.60 3.97 -4.08 -3.86 -4.25 0.84", "O 118 (Zn4) 3.70 -1.43 2.33 2.21 2.38 0.60", "O 77 (In3Zn) 3.72 -2.46 -2.67 -2.47 -2.86 0.53", "In 21 (6 O) 3.75 -152 -151 -151 -160 0.81", "O 158 (In2Ga) 3.91 3.83 4.42 4.17 4.69 0.59", "In 23 (5 O) 3.93 265 391 387 413 0.39"]}, "run_times": ["r²SCAN ground state, with core levels and field gradients, in VASP, 2 runs (162 to 163 atoms): 672 to 685 s each on 16 vCPUs (AMD EPYC, Intel Xeon).", "LAK ground state, with core levels and field gradients, in VASP (163 atoms): 793 s on 16 vCPUs (AMD EPYC).", "HSE06 ground state, with core levels and field gradients, in VASP (163 atoms): 3,499 s on 16 vCPUs (AMD EPYC)."]}